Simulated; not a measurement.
{"formula": "Sc6GeS3", "space_group": "P2_1/m", "property": "orbital make-up of the electronic states", "method": {"name": "r²SCAN, with Löwdin's projections of the states", "program": "our DFT code", "known_error": "In our tests on 61 crystals, our DFT code and VASP agreed within 0.05 eV on a centre and 1 point on a share nine times in ten, but another choice of orbitals often changes a share by 10 to 60% of itself, and typically moves a centre by 0.1 eV, or by 0.3 for an early metal's d and 0.7 for a metal's p."}, "notes": ["Our DFT code projects the states on free atoms' orbitals, made orthogonal by Löwdin's method, and our own script averages over energy, so counts and shares are approximate.", "A shell's centre is the mean energy of the middle 80% of its filled states, over all its element's atoms, and its marks are the means around their 10% and 90% points. Its count includes its share of the bonds, so a formally empty shell has one too.", "Energies are from the Fermi level, and states are counted down to −17 eV. A shell may have gaps between its marks, so its centre is a mean and needn't be a level. Weight in a distant band can pull a mark far out, and the centre too.", "Densities of states are of both spins, and are converged to about 5%, except beside narrow peaks and in dips. Those at the Fermi level are averaged over about 0.1 eV, so beside a steep edge they take in its tail.", "The rest of the states lies in shells that aren't named, such as most elements' outer s, or in no orbital, as between the atoms. Most metals' empty p shells aren't projected on, so their neighbours' counts and shares take in part of that weight.", "The d shell of Sc is wide enough to take in part of the neighbours' states, so its weight in the filled states and at the Fermi level can be too high."], "structure": {"cell": {"a": 10.771, "b": 3.703, "c": 10.972, "beta": 114.98}, "sites": [["Sc", "2e", 0.0428, 0.25, 0.4069], ["Sc", "2e", 0.2564, 0.25, 0.7676], ["Sc", "2e", 0.4133, 0.25, 0.5754], ["Sc", "2e", 0.4536, 0.25, 0.1286], ["Sc", "2e", 0.7768, 0.25, 0.719], ["Sc", "2e", 0.9078, 0.25, 0.0626], ["Ge", "2e", 0.7779, 0.25, 0.4327], ["S", "2e", 0.0268, 0.25, 0.7686], ["S", "2e", 0.4039, 0.25, 0.3386], ["S", "2e", 0.6576, 0.25, 0.0499]], "relaxed_in": "r²SCAN", "starting_structure": "a calculated one from the Alexandria database"}, "values": {"filled_shells": {"Sc 3d": {"electrons_per_atom": 2.0, "centre_eV": -2.14, "lower_mark_eV": -7.3, "upper_mark_eV": -0.2}, "Ge 4s": {"electrons_per_atom": 1.4, "centre_eV": -8.78, "lower_mark_eV": -9.3, "upper_mark_eV": -7.0}, "Ge 4p": {"electrons_per_atom": 3.4, "centre_eV": -2.38, "lower_mark_eV": -4.1, "upper_mark_eV": -1.3}, "S 3p": {"electrons_per_atom": 4.7, "centre_eV": -5.36, "lower_mark_eV": -6.3, "upper_mark_eV": -4.3}}, "states_at_the_fermi_level_per_eV_per_atom": 0.68, "mean_states_per_eV_per_atom_in_ranges_from_the_fermi_level": {"−1.5 to 0 eV": 0.57, "−0.3 to 0 eV": 0.61, "0 to 0.3 eV": 0.57, "0 to 1.5 eV": 0.7}, "shares_at_the_fermi_level_percent": {"Sc 3d": 85, "S 3p": 2, "Ge 4p": 2, "the rest": 11}, "states_at_the_fermi_level_per_eV_per_atom_of_its_element": {"Sc 3d": 0.96, "Ge 4s": 0.006, "Ge 4p": 0.12, "S 3p": 0.046}}, "ground_state": {"method": "r²SCAN", "program": "our DFT code", "energy_above_hull_meV_per_atom": 57, "magnetic_order": "none"}, "notes_on_the_results": {"notes": ["Within 1.5 eV of the Fermi level the density of states, per eV and atom and averaged over about 0.1 eV, is highest (1.12) at the upper end of that range. Within 1.5 eV of the Fermi level it is lowest (0.081) at the lower end of that range."]}, "run_times": {"this_property": ["Our DFT code, r²SCAN single point with density of states (20 atoms, 160 k-points, 882-point k-mesh for the density of states): 1.9 min on 16 vCPUs (AMD EPYC)."]}}